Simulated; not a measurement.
{"formula": "Sr2CuO2Br2", "space_group": "I4/mmm", "property": "magnetic order and moments", "units": {"net spin moment": "μB per formula unit", "spin moment of Cu": "μB"}, "notes": ["An atom's calculated moment is the spin within a sphere whose radius is about 0.4 of its shortest bond. That isn't what is measured: in an ionic crystal it leaves out part of the ion's spin, a tenth in one test. So no difference from a measured moment is worked out.", "A ground state's magnetic order is among collinear orders.", "A ground state's net spin moment is of the spins alone.", "A ground state's spin moment of Cu is of the spin within an atomic sphere.", "A hybrid's magnetic order is among a few collinear orders from r²SCAN's search.", "The starting structure is a calculated one from the Materials Project, with 7 atoms in the primitive cell.", "The ground states with a U are in r²SCAN+U+rVV10 (U = 3 eV on Cu).", "Each ground state has the lowest of a few collinear magnetic orders, which needn't be the real crystal's.", "A method without structure_from relaxed the crystal itself. Its time sums all of its runs on this crystal, with any search of magnetic orders. A method with structure_from starts from that ground state, whose runs its time leaves out, and so does one with relaxed_again_from, which then relaxes the crystal by its own method. Runs on elements and free atoms, which many crystals share, are mostly left out too. Machines differ, so like runs' times can differ severalfold. K-points are counted before symmetry."], "caution": "Some of these results are doubtful; see the notes after them.", "calculated": {"the local density approximation": [{"method": "LDA", "program": "dft", "values": {"magnetic order": "none", "net spin moment": 0.0, "spin moment of Cu": 0.0}, "vCPU_hours": 0.33, "longest_run": "LDA relaxation (7 atoms, 400 k-points, spin-polarised, 11 steps): 29 s on 16 vCPUs (AMD EPYC)"}], "GGAs": [{"method": "BLYP", "program": "dft", "caution": "Some of these results are doubtful; see the notes after them.", "values": {"magnetic order": "none", "net spin moment": 0.0, "spin moment of Cu": 0.0}, "vCPU_hours": 3.2, "longest_run": "BLYP relaxation (7 atoms, 400 k-points, spin-polarised, 17 steps): 3.1 min on 16 vCPUs (AMD EPYC)", "notes_on_the_results": {"notes": ["Its layers, chains or molecules are all but unbound in this functional, so its volume probably depends on where the relaxation stopped."]}}, {"method": "PBE", "program": "dft", "values": {"magnetic order": "none", "net spin moment": 0.0, "spin moment of Cu": 0.0}, "vCPU_hours": 3.8, "longest_run": "PBE relaxation (14 atoms, 280 k-points, spin-polarised, 4 steps): 5.8 min on 16 vCPUs (Intel Xeon)"}, {"method": "PBEsol", "program": "dft", "values": {"magnetic order": "none", "net spin moment": 0.0, "spin moment of Cu": 0.0}, "vCPU_hours": 1.2, "longest_run": "PBEsol relaxation (14 atoms, 400 k-points, spin-polarised, 2 steps): 48 s on 16 vCPUs (AMD EPYC)"}, {"method": "revPBE", "program": "dft", "caution": "Some of these results are doubtful; see the notes after them.", "values": {"magnetic order": "none", "net spin moment": 0.0, "spin moment of Cu": 0.0}, "vCPU_hours": 2.6, "longest_run": "revPBE relaxation (7 atoms, 400 k-points, spin-polarised, 28 steps): 3.1 min on 16 vCPUs (AMD EPYC)", "notes_on_the_results": {"notes": ["Its layers, chains or molecules are all but unbound in this functional, so its volume probably depends on where the relaxation stopped."]}}, {"method": "RPBE", "program": "dft", "caution": "Some of these results are doubtful; see the notes after them.", "values": {"magnetic order": "none", "net spin moment": 0.0, "spin moment of Cu": 0.0}, "vCPU_hours": 2.3, "longest_run": "RPBE relaxation (14 atoms, 288 k-points, spin-polarised, 2 steps): 2.0 min on 16 vCPUs (Intel Xeon)"}], "GGAs with dispersion forces": [{"method": "PBE+D3", "program": "dft", "values": {"magnetic order": "none", "net spin moment": 0.0, "spin moment of Cu": 0.0}, "vCPU_hours": 1.4, "longest_run": "PBE+D3 relaxation (14 atoms, 400 k-points, spin-polarised, 2 steps): 79 s on 16 vCPUs (Intel Xeon)"}, {"method": "revPBE+D3", "program": "dft", "values": {"magnetic order": "none", "net spin moment": 0.0, "spin moment of Cu": 0.0}, "vCPU_hours": 1.7, "longest_run": "revPBE+D3 relaxation (14 atoms, 400 k-points, spin-polarised, 2 steps): 2.4 min on 16 vCPUs (AMD EPYC)"}], "meta-GGAs": [{"method": "r²SCAN", "program": "dft", "qualified_as": {"net spin moment": "in its own antiferromagnetic order"}, "values": {"magnetic order": "antiferromagnetic", "net spin moment": 0.0, "spin moment of Cu": 0.5}, "vCPU_hours": 6.5, "longest_run": "r²SCAN relaxation (7 atoms, 675 k-points, spin-polarised, 7 steps): 3.4 min on 16 vCPUs (Intel Xeon)"}, {"method": "r²SCAN+D3", "program": "dft", "qualified_as": {"net spin moment": "in its own antiferromagnetic order"}, "values": {"magnetic order": "antiferromagnetic", "net spin moment": 0.0, "spin moment of Cu": 0.5}, "vCPU_hours": 4.3, "longest_run": "r²SCAN+D3 relaxation (7 atoms, 400 k-points, spin-polarised, 7 steps): 3.3 min on 16 vCPUs (Intel Xeon)"}, {"method": "r²SCAN+D4", "program": "dft", "qualified_as": {"net spin moment": "in its own antiferromagnetic order"}, "values": {"magnetic order": "antiferromagnetic", "net spin moment": 0.0, "spin moment of Cu": 0.5}, "vCPU_hours": 6.4, "longest_run": "r²SCAN+D4 relaxation (7 atoms, 400 k-points, spin-polarised, 9 steps): 3.7 min on 16 vCPUs (Intel Xeon)"}, {"method": "r²SCAN+rVV10", "program": "dft", "qualified_as": {"net spin moment": "in its own antiferromagnetic order"}, "values": {"magnetic order": "antiferromagnetic", "net spin moment": 0.0, "spin moment of Cu": 0.5}, "vCPU_hours": 5.0, "longest_run": "r²SCAN+rVV10 relaxation (7 atoms, 400 k-points, spin-polarised, 7 steps): 2.5 min on 16 vCPUs (Intel Xeon)"}], "functionals with a Hubbard U": [{"method": "r²SCAN+U+rVV10", "program": "dft", "qualified_as": {"net spin moment": "in its own antiferromagnetic order"}, "values": {"magnetic order": "antiferromagnetic", "net spin moment": 0.0, "spin moment of Cu": 0.58}, "vCPU_hours": 2.2, "longest_run": "r²SCAN+U+rVV10 relaxation (7 atoms, 400 k-points, spin-polarised, 10 steps): 2.2 min on 16 vCPUs (AMD EPYC)"}], "hybrid functionals": [{"method": "B3LYP", "program": "dft", "qualified_as": {"magnetic order": "undecided", "net spin moment": "in its own antiferromagnetic order"}, "caution": "Some of these results are doubtful; see the notes after them.", "values": {"magnetic order": "antiferromagnetic", "net spin moment": 0.0, "spin moment of Cu": 0.62}, "vCPU_hours": 197, "longest_run": "B3LYP relaxation (14 atoms, 32 k-points, spin-polarised, 26 steps): 4.1 h on 16 vCPUs (AMD EPYC)", "notes_on_the_results": {"notes": ["Its layers, chains or molecules are all but unbound in this functional, so its volume probably depends on where the relaxation stopped."]}}, {"method": "HSE06", "program": "dft", "qualified_as": {"net spin moment": "in its own antiferromagnetic order"}, "values": {"magnetic order": "antiferromagnetic", "net spin moment": 0.0, "spin moment of Cu": 0.67}, "vCPU_hours": 32, "longest_run": "HSE06 relaxation (14 atoms, 32 k-points, spin-polarised, 8 steps): 49 min on 16 vCPUs (Intel Xeon)"}, {"method": "HSE06+D3", "program": "dft", "qualified_as": {"net spin moment": "in its own antiferromagnetic order"}, "values": {"magnetic order": "antiferromagnetic", "net spin moment": 0.0, "spin moment of Cu": 0.67}, "vCPU_hours": 16, "longest_run": "HSE06+D3 relaxation (14 atoms, 32 k-points, spin-polarised, 9 steps): 16 min on 16 vCPUs (Intel Xeon)"}, {"method": "HSEsol", "program": "dft", "qualified_as": {"net spin moment": "in its own antiferromagnetic order"}, "values": {"magnetic order": "antiferromagnetic", "net spin moment": 0.0, "spin moment of Cu": 0.66}, "vCPU_hours": 19, "longest_run": "HSEsol relaxation (14 atoms, 32 k-points, spin-polarised, 8 steps): 15 min on 16 vCPUs (Intel Xeon)"}, {"method": "PBE0", "program": "dft", "qualified_as": {"magnetic order": "its energy against the other sort of order wasn't established", "net spin moment": "in its own antiferromagnetic order"}, "values": {"magnetic order": "antiferromagnetic", "net spin moment": 0.0, "spin moment of Cu": 0.68}, "vCPU_hours": 30, "longest_run": "PBE0 relaxation (14 atoms, 32 k-points, spin-polarised, 8 steps): 36 min on 16 vCPUs (AMD EPYC)"}, {"method": "r²SCAN0", "program": "dft", "qualified_as": {"net spin moment": "in its own antiferromagnetic order"}, "values": {"magnetic order": "antiferromagnetic", "net spin moment": 0.0, "spin moment of Cu": 0.73}, "vCPU_hours": 20, "longest_run": "r²SCAN0 relaxation (14 atoms, 32 k-points, spin-polarised, 7 steps): 18 min on 16 vCPUs (Intel Xeon)"}, {"method": "r²SCANh", "program": "dft", "qualified_as": {"magnetic order": "its energy against the other sort of order wasn't established", "net spin moment": "in its own antiferromagnetic order"}, "values": {"magnetic order": "antiferromagnetic", "net spin moment": 0.0, "spin moment of Cu": 0.62}, "vCPU_hours": 16, "longest_run": "r²SCANh relaxation (14 atoms, 32 k-points, spin-polarised, 5 steps): 11 min on 16 vCPUs (Intel Xeon)"}]}, "notes_on_the_results": {"notes_on_several_methods": [{"methods": ["BLYP", "revPBE", "RPBE", "B3LYP"], "note": "Its relaxation moved far from the starting structure, so its bonding may differ from the real crystal's."}]}}